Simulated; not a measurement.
{"formula": "C2H3InO5", "space_group": "I-42d", "property": "Bader charges", "method": {"name": "r²SCAN+rVV10, with Bader's analysis of the density", "program": "our DFT code", "known_error": "In our tests on over 100 crystals, our DFT code's and VASP's mean charges of an element differed by 0.01 e in the median, and by about 0.3 e at most, in perchlorates, where our DFT code's match a calculation with all the electrons."}, "notes": ["Sites are numbered by element in the order of the structure's list, and are given only where an element's atoms differ by 0.05 e or more.", "A Bader charge is not an oxidation state: in a salt it's usually smaller, and in an alloy it also counts how the atoms share the space.", "Our own script averages the atoms' charges, and gives any maximum of the density on a bond between two like atoms of a non-metal or metalloid to those atoms.", "The remaining notes are on the crystal's structure and ground state.", "The gap in r²SCAN+rVV10 is typically 20 to 30% too narrow, by our tests."], "values": {"mean_charges_e": {"In": 2.07, "H": 0.3, "C": 1.68, "O": -1.27}, "charges_of_unlike_sites_e": {"H1": 0.63, "H2": 0.14}, "mean_basin_volumes_Å3": {"In": 12.0, "H": 4.4, "C": 6.3, "O": 15.7}}, "structure": {"cell": {"a": 12.297, "c": 6.15}, "sites": [["In", "8d", 0.1444, 0.25, 0.125], ["H", "8d", 0.8804, 0.25, 0.125], ["H", "16e", 0.0624, 0.1238, 0.6654], ["C", "16e", 0.0093, 0.6436, 0.4856], ["O", "8d", 0.8013, 0.25, 0.125], ["O", "16e", 0.0025, 0.1869, 0.9482], ["O", "16e", 0.1009, 0.6213, 0.5656]], "relaxed_in": "r²SCAN+rVV10", "starting_structure": "a measured one from the Crystallography Open Database"}, "ground_state": {"method": "r²SCAN+rVV10", "program": "our DFT code", "energy_above_hull_meV_per_atom": 96, "magnetic_order": "none"}, "run_times": {"this_property": ["Our DFT code, r²SCAN+rVV10 single point with Bader charges (44 atoms, 81 k-points): 29 s on 16 vCPUs (AMD EPYC)."]}}